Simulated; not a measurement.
{"formula": "Sm2TiO5", "space_group": "Pnma", "property": "orbital make-up of the electronic states", "method": {"name": "r²SCAN, with Löwdin's projections of the states", "program": "our DFT code", "known_error": "In our tests on 61 crystals, our DFT code and VASP agreed within 0.05 eV on a centre and 1 point on a share nine times in ten, but another choice of orbitals often changes a share by 10 to 60% of itself, and typically moves a centre by 0.1 eV, or by 0.3 for an early metal's d and 0.7 for a metal's p."}, "notes": ["Our DFT code projects the states on free atoms' orbitals, made orthogonal by Löwdin's method, and our own script averages over energy, so counts and shares are approximate.", "A shell's centre is the mean energy of the middle 80% of its filled states, over all its element's atoms, and its marks are the means around their 10% and 90% points. Its count includes its share of the bonds, so a formally empty shell has one too.", "What a shell has below the lowest energy that is counted, as in the 2s bands of N, O and F, is left out, so its count can be short.", "Energies are from the valence-band top, and states are counted down to −12 eV. A shell may have gaps between its marks, so its centre is a mean and needn't be a level. Weight in a distant band can pull a mark far out, and the centre too.", "The shares of the highest filled and the lowest empty state are means over any states that are degenerate with them. Those within 0.3 eV can differ, since a flatter band nearby can outweigh that state.", "The rest of the states lies in shells that aren't named, such as most elements' outer s, or in no orbital, as between the atoms. Most metals' empty p shells aren't projected on, so their neighbours' counts and shares take in part of that weight.", "The d shell of Sm is wide enough to take in part of the neighbours' states, so its weight in the filled states can be too high.", "The remaining notes are on the crystal's structure and ground state.", "Sm is calculated as trivalent, with its 4f electrons held in the core, so their moment and levels are left out. Its PAW file is pslibrary's, regenerated with an added f projector that was set by agreement with VASP.", "Sm's empty 4f level may really lie below the conduction band, and narrow the gap.", "The gap in r²SCAN is usually too narrow, unless a real 4f level lies inside it."], "caution": "The crystal's structure or ground state is in some doubt; see the notes after the results.", "structure": {"cell": {"a": 10.581, "b": 3.78, "c": 11.397}, "sites": [["Sm", "4c", 0.1096, 0.25, 0.2215], ["Sm", "4c", 0.1375, 0.25, 0.5557], ["Ti", "4c", 0.1789, 0.25, 0.8778], ["O", "4c", 0.0156, 0.25, 0.8434], ["O", "4c", 0.2232, 0.25, 0.0384], ["O", "4c", 0.2621, 0.25, 0.7298], ["O", "4c", 0.2646, 0.25, 0.3805], ["O", "4c", 0.4921, 0.25, 0.1044]], "relaxed_in": "r²SCAN", "starting_structure": "a calculated one from the Materials Project"}, "values": {"filled_shells": {"Sm 5d": {"electrons_per_atom": 1.2, "centre_eV": -2.3, "lower_mark_eV": -3.5, "upper_mark_eV": -0.8}, "Ti 3d": {"electrons_per_atom": 2.0, "centre_eV": -2.87, "lower_mark_eV": -3.7, "upper_mark_eV": -1.5}, "O 2p": {"electrons_per_atom": 4.9, "centre_eV": -1.81, "lower_mark_eV": -3.4, "upper_mark_eV": -0.4}}, "shares_within_0.3_eV_of_the_valence_band_top_percent": {"O 2p": 94, "Sm 5d": 3, "Ti 3d": 1, "the rest": 2}, "shares_within_0.3_eV_of_the_conduction_band_bottom_percent": {"Ti 3d": 85, "O 2p": 9, "Sm 5d": 5, "the rest": 1}, "shares_of_the_highest_filled_state_percent": {"O 2p": 95, "Sm 5d": 3, "the rest": 2}, "shares_of_the_lowest_empty_state_percent": {"Ti 3d": 86, "Sm 5d": 7, "O 2p": 6}}, "ground_state": {"method": "r²SCAN", "program": "our DFT code", "energy_above_hull_meV_per_atom": 0, "magnetic_order_without_4f_moments": "none"}, "notes_on_the_results": {"notes": ["The remaining notes are on the crystal's structure and ground state.", "Learned potentials relaxed some other structures of this formula and put them higher, and DFT didn't calculate them, so one may still be lower."]}, "run_times": {"this_property": ["Our DFT code, r²SCAN single point with density of states (32 atoms, 63 k-points, 450-point k-mesh for the density of states): 78 s on 16 vCPUs (AMD EPYC)."]}}